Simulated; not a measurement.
{"formula": "TiSb", "space_group": "P6_3/mmc", "property": "Bader charges", "method": {"name": "r²SCAN, with Bader's analysis of the density", "program": "our DFT code", "known_error": "In our tests on over 100 crystals, our DFT code's and VASP's mean charges of an element differed by 0.01 e in the median, and by about 0.3 e at most, in perchlorates, where our DFT code's match a calculation with all the electrons."}, "notes": ["A Bader charge is not an oxidation state: in a salt it's usually smaller, and in an alloy it also counts how the atoms share the space.", "Our own script averages the atoms' charges, and gives any maximum of the density on a bond between two like atoms of a non-metal or metalloid to those atoms.", "Electrons between the atoms, as in an electride, count as an atom's unless the density has a maximum there.", "The values leave out spin–orbit coupling."], "caution": "The crystal's structure or ground state is in some doubt; see the notes after the results.", "values": {"mean_charges_e": {"Ti": 1.25, "Sb": -1.25}, "mean_basin_volumes_Å3": {"Ti": 12.0, "Sb": 32.1}}, "structure": {"cell": {"a": 4.053, "c": 6.194}, "sites": [["Ti", "2a", 0, 0, 0], ["Sb", "2c", "1/3", "2/3", 0.25]], "relaxed_in": "r²SCAN", "starting_structure": "a measured one from the Crystallography Open Database"}, "ground_state": {"method": "r²SCAN", "program": "our DFT code", "energy_above_hull_meV_per_atom": 0, "magnetic_order": "antiferromagnetic", "kind_of_order_is_decided_in_this_method": false}, "notes_on_the_results": {"notes": ["The remaining notes are on the crystal's structure and ground state.", "Only estimates put some other structures of this formula higher, so one may still be lower. They rest partly on a stored DFT result in our DFT code's r²SCAN+rVV10, shifted by a fit to the scale of our DFT code's r²SCAN, and partly on structures that a learned potential relaxed, and DFT didn't.", "The magnetic order is undecided, since the lowest states are too close to rank with confidence. DFT often gives a metal weak moments that the real one lacks, so this one's may not be real."]}, "run_times": {"this_property": ["Our DFT code, r²SCAN single point with Bader charges (8 atoms, 1,408 k-points, spin-polarised): 71 s on 16 vCPUs (Intel Xeon)."]}}